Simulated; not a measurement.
{"formula": "ZrTiAs", "space_group": "I4/mmm", "property": "plasma frequency and Fermi velocity", "method": {"name": "r²SCAN", "program": "The DFT code and BoltzTraP2 26.3.1", "known_error": "In our tests on 28 metals, its plasma frequencies missed the measured ones by 13% in the median and were mostly too high, most of all in the magnets Fe and FeSn, at 1.7 and 2.6 times the measured."}, "notes": ["BoltzTraP2 interpolated the bands from 1183 irreducible k-points. The sums over the Fermi surface are at 300 K, without spin–orbit coupling. The plasma frequency is Drude's, unscreened. All electrons are taken to have one mean free path λ, which isn't calculated. Correlations that make electrons heavier are left out."], "caution": "Some of these results are doubtful; see the notes after them.", "structure": {"cell": {"a": 3.778, "c": 14.876}, "sites": [["Zr", "4e", 0, 0, 0.1791], ["Ti", "4c", 0, 0.5, 0], ["As", "4e", 0, 0, 0.3709]], "relaxed_in": "r²SCAN", "starting_structure": "a measured one from the Crystallography Open Database"}, "values": {"plasma_frequency_eV": 3.51, "rms_fermi_velocity_1e5_m_per_s": 4.33, "resistivity_times_mean_free_path_1e-16_ohm_m2": 18.0, "lowest_plasma_frequency_eV": 1.89, "highest_plasma_frequency_eV": 4.08, "resistivity_times_mean_free_path_along_best_axis_1e-16_ohm_m2": 13.4, "resistivity_times_mean_free_path_along_worst_axis_1e-16_ohm_m2": 56.9}, "ground_state": {"method": "r²SCAN", "program": "dft", "energy_above_hull_meV_per_atom": 0, "magnetic_order": "none"}, "notes_on_the_results": {"notes": ["The plasma frequency is 4.08 eV in the ab plane and 1.89 along c, with a root mean square of 3.51.", "The resistivity times λ is 13.4 × 10⁻¹⁶ Ω m² in the ab plane and 56.9 along c, with a harmonic mean of 18.0.", "These figures aren't quite converged: between the two densest k-meshes that were used, the lowest, the middle and the highest plasma frequency differ by 0.13, 0.01 and 0.01 eV, and their root mean square by 1%."]}, "run_times": {"this_property": ["r²SCAN single point with band energies, 5 runs (6 atoms, 512 k-points): from 7 s (bands at 87 k-points) to 17 s (bands at 320 k-points) on 4 vCPUs (AMD EPYC), summing to 61 s.", "r²SCAN single point with band energies, 2 runs (6 atoms, 512 k-points): 6 s (bands at 525 k-points) and 17 s (bands at 1,183 k-points) on 16 vCPUs (AMD EPYC).", "BoltzTraP2, band interpolation and Boltzmann transport, 4 runs (6 atoms, 5 bands): from 3 s (87 irreducible k-points) to 9 s (1,183 irreducible k-points) on 4 vCPUs (Intel Xeon), summing to 19 s.", "Together these used 11 vCPU-minutes."]}}